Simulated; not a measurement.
{"material": "amorphous Zr₀.₇Ti₀.₃O₁.₂₂N₀.₅₂ on monolayer WSe₂", "family": "amorphous insulators on monolayer channels", "design": {"channel": "WSe2", "host": "Zr", "guest": "Ti", "share": 0.3, "nitrogen": 0.3}, "what": "one periodic stack of amorphous Zr₀.₇Ti₀.₃O₁.₂₂N₀.₅₂ and monolayer WSe₂, with two interfaces", "formula": "Ti13W12Zr31H8N24O56Se24", "method": "A stack is periodic, with one perfect trigonal prismatic sheet of 12 formula units between the two faces of a film of the insulator. The film was melted and quenched alone by the learned potential PET-MAD, with every mass set to 25 u, and four hydrogens on each face, which extra anions balance (two H₂O in an oxide). Restraints kept it within 21 Å, the anions apart, and each hydrogen on an anion near its face. That potential, with D3's dispersion, laid the sheet on the film and set the stack's height. Then r²SCAN+rVV10 relaxed its atoms for up to about eight steps at Γ, and r²SCAN at one other k-point lined up the sheet and the film's middle by the potentials at their atoms. The insulator's edges are medians over 6 cells of the glass alone, which PET-MAD quenched and r²SCAN relaxed. They are from PBE0 with 1/ε∞ of exact exchange, in one snapshot of PET-MAD's zero-point and 300 K vibrations. The sheet is cut from the 2H crystal, as r²SCAN+rVV10 relaxes that. Its edges are the free sheet's in HSE06, each moved as spin–orbit coupling moves r²SCAN's. The code is our DFT code, but for the crystal, the spin–orbit shifts and the glass's ε∞, which are VASP's.", "check_against_measurements": {"summary": "This method failed its check, against 20 barriers for holes by photoemission on MoS₂ and WS₂ of one or more layers. A change of insulator was 1.31 eV off (root mean square), where 0.5 was allowed and predicting no change gives 1.28. The values were 1.0 eV off, and the worst, one each of TiO₂ and ZnO, 2.5 eV. Three changes of channel on silica were 0.95 eV off, against 0.57. Six conduction edges by internal photoemission were from 0.4 eV too low to 1.4 eV too high. These figures are from before hydrogen was tethered to the anions in the melt. The channel's gap, which the barrier for electrons subtracts, is unchecked, as are the density, the permittivity and the bonds.", "properties": {}}, "caveats": ["The barriers rest on the dipoles of the film's faces, which the potential and the assumed amount of hydrogen set, and the standard errors leave that out. The potential feels no long-range field, and nothing keeps a film unpolarised. So a stack's barriers are for the film's middle, between faces whose own can differ by 2 eV. An insulator that is grown on a sheet may meet it quite differently, and its screening of the sheet's gap isn't included.", "A stack has a gap if r²SCAN gives it over 0.3 eV at its one k-point. The others are averaged in, and the mean is unsound if they are the majority.", "By our own rule, a cell is partly crystallised if its cations' strongest Bragg peak is over half a perfect crystal's. Glassy ones have 0.15 to 0.4 of it, and some lie between.", "The hybrid's gaps of these glasses can miss those of real films by about 2 eV either way. Silica's is 9.9 eV against a measured 8.9 (Afanas'ev and Stesmans, 2000).", "The quick quench leaves defects in some films, such as molecules of water, or silicon with under four anions."], "this_stack": {"electron_barrier_ev": 0.4, "hole_barrier_ev": 1.554, "r2scan_gap_at_one_k_point_ev": 1.861}, "mean_of_all_stacks": {"electron_barrier_ev": 0.474, "hole_barrier_ev": 1.478, "percent_with_a_gap": 100.0}, "partly_crystallised": false, "strongest_bragg_peak_of_the_cations": 0.197, "closest_pair_across_without_hydrogen": {"atoms": "Se–O", "angstrom": 2.83}, "hydrogens_on_no_anion": 0, "oxygens_with_two_or_more_hydrogens": 0, "quench_ps": 14.7, "structure_from_learned_potential": {"lattice_angstrom": [[11.424, 0.0, 0.0], [-5.712, 9.894, 0.0], [0.0, 0.0, 24.034]], "sites_fractional": [["W", 0.1856, 0.6711, 0.0606], ["Se", 0.8504, 0.3386, 0.9901], ["Se", 0.853, 0.3374, 0.1288], ["W", 0.3518, 0.0055, 0.0603], ["Se", 0.0161, 0.6689, 0.9933], ["Se", 0.0176, 0.6717, 0.1294], ["W", 0.1872, 0.1722, 0.058], ["Se", 0.8509, 0.8365, 0.99], ["Se", 0.8506, 0.8394, 0.1286], ["W", 0.3517, 0.5053, 0.0594], ["Se", 0.0185, 0.1716, 0.989], ["Se", 0.02, 0.1716, 0.1245], ["W", 0.5183, 0.8383, 0.0602], ["Se", 0.1861, 0.5069, 0.9899], ["Se", 0.1841, 0.5032, 0.1288], ["W", 0.5184, 0.3394, 0.0598], ["Se", 0.1853, 0.0035, 0.9905], ["Se", 0.1844, 0.0061, 0.1288], ["W", 0.6839, 0.6714, 0.06], ["Se", 0.3535, 0.3399, 0.9898], ["Se", 0.3505, 0.338, 0.1286], ["W", 0.8499, 0.0035, 0.0582], ["Se", 0.5184, 0.6723, 0.9905], ["Se", 0.5174, 0.6713, 0.1293], ["W", 0.6856, 0.1722, 0.0597], ["Se", 0.3516, 0.8381, 0.9914], ["Se", 0.3515, 0.8387, 0.1296], ["W", 0.8491, 0.5027, 0.0607], ["Se", 0.5186, 0.172, 0.991], ["Se", 0.5193, 0.1735, 0.1288], ["W", 0.0172, 0.8389, 0.0601], ["Se", 0.6848, 0.5051, 0.9906], ["Se", 0.6838, 0.5054, 0.1297], ["W", 0.0185, 0.3396, 0.0582], ["Se", 0.683, 0.0045, 0.9901], ["Se", 0.6862, 0.0056, 0.1287], ["Ti", 0.8046, 0.0112, 0.413], ["O", 0.5326, 0.6978, 0.5175], ["N", 0.0773, 0.5525, 0.6415], ["O", 0.3952, 0.1135, 0.8594], ["Ti", 0.7637, 0.8951, 0.6569], ["N", 0.4416, 0.5434, 0.7188], ["Zr", 0.6378, 0.6453, 0.5788], ["O", 0.3246, 0.991, 0.4316], ["O", 0.7949, 0.5551, 0.352], ["Zr", 0.3619, 0.3251, 0.6005], ["O", 0.0012, 0.7606, 0.3878], ["Zr", 0.3143, 0.5585, 0.6594], ["O", 0.5621, 0.1262, 0.7596], ["O", 0.9152, 0.4769, 0.4632], ["O", 0.9371, 0.2808, 0.5361], ["Zr", 0.4603, 0.2841, 0.4835], ["N", 0.3233, 0.8453, 0.7763], ["O", 0.8414, 0.0918, 0.6283], ["Zr", 0.5931, 0.4224, 0.363], ["O", 0.1738, 0.4693, 0.4747], ["Ti", 0.8677, 0.9817, 0.2941], ["Zr", 0.5321, 0.0021, 0.4366], ["O", 0.123, 0.8141, 0.6786], ["O", 0.1146, 0.6765, 0.5264], ["O", 0.0027, 0.6413, 0.7715], ["O", 0.8767, 0.9814, 0.4778], ["N", 0.1715, 0.6593, 0.3899], ["Zr", 0.5255, 0.1092, 0.5774], ["Zr", 0.3685, 0.5044, 0.7954], ["Ti", 0.6023, 0.2194, 0.2784], ["Ti", 0.9118, 0.2955, 0.4572], ["Zr", 0.1946, 0.1612, 0.747], ["O", 0.4354, 0.0449, 0.6644], ["O", 0.988, 0.3812, 0.827], ["O", 0.2652, 0.2683, 0.502], ["N", 0.8346, 0.667, 0.5583], ["O", 0.4827, 0.0472, 0.2512], ["O", 0.3615, 0.7325, 0.2898], ["O", 0.1872, 0.1544, 0.3994], ["O", 0.9276, 0.9234, 0.6833], ["O", 0.9729, 0.9214, 0.2616], ["O", 0.0373, 0.5203, 0.3037], ["O", 0.873, 0.4614, 0.575], ["Zr", 0.9271, 0.8652, 0.5326], ["O", 0.6421, 0.9136, 0.7017], ["Zr", 0.867, 0.4433, 0.795], ["O", 0.5421, 0.1505, 0.4934], ["O", 0.3903, 0.2084, 0.7494], ["Zr", 0.2441, 0.0022, 0.6297], ["O", 0.8568, 0.1091, 0.3444], ["Zr", 0.544, 0.7762, 0.3384], ["O", 0.56, 0.2261, 0.3491], ["O", 0.915, 0.3578, 0.7262], ["O", 0.9023, 0.3466, 0.3816], ["Ti", 0.218, 0.5782, 0.3302], ["O", 0.3573, 0.7556, 0.6777], ["N", 0.0966, 0.8813, 0.5752], ["O", 0.3544, 0.9108, 0.5743], ["N", 0.1995, 0.5155, 0.7426], ["Ti", 0.1011, 0.1238, 0.4794], ["Zr", 0.9559, 0.3052, 0.308], ["O", 0.7215, 0.3655, 0.8513], ["O", 0.7745, 0.2699, 0.2702], ["O", 0.0279, 0.2246, 0.4388], ["O", 0.2045, 0.3071, 0.7998], ["N", 0.7538, 0.1256, 0.456], ["Zr", 0.5427, 0.6182, 0.4403], ["Ti", 0.064, 0.3504, 0.7658], ["N", 0.3731, 0.6109, 0.3954], ["Zr", 0.6171, 0.5366, 0.7213], ["N", 0.5667, 0.4375, 0.5371], ["Zr", 0.4864, 0.9381, 0.7211], ["O", 0.3046, 0.6391, 0.5738], ["Zr", 0.8079, 0.0594, 0.5436], ["N", 0.6925, 0.3855, 0.7344], ["O", 0.7742, 0.6829, 0.7668], ["O", 0.7607, 0.6824, 0.4556], ["O", 0.6658, 0.2451, 0.6347], ["N", 0.0928, 0.9528, 0.4726], ["O", 0.6918, 0.8755, 0.2804], ["O", 0.5099, 0.3648, 0.6604], ["O", 0.488, 0.9439, 0.3542], ["N", 0.1798, 0.3706, 0.6123], ["O", 0.8874, 0.912, 0.367], ["Ti", 0.4431, 0.7945, 0.5468], ["Zr", 0.2231, 0.8781, 0.5084], ["Zr", 0.1795, 0.6869, 0.7257], ["O", 0.5764, 0.3761, 0.2693], ["Zr", 0.0956, 0.4784, 0.5634], ["Zr", 0.7715, 0.4991, 0.5096], ["Zr", 0.2343, 0.3678, 0.4089], ["N", 0.4387, 0.4091, 0.4168], ["O", 0.1505, 0.8098, 0.8833], ["N", 0.6261, 0.6455, 0.3581], ["Ti", 0.5468, 0.2393, 0.6976], ["N", 0.7608, 0.8631, 0.5769], ["Zr", 0.9446, 0.7786, 0.7287], ["N", 0.6277, 0.8699, 0.413], ["Zr", 0.1614, 0.9669, 0.3893], ["Ti", 0.8158, 0.7258, 0.3826], ["N", 0.951, 0.1566, 0.2461], ["Zr", 0.9638, 0.5549, 0.3816], ["Zr", 0.009, 0.6822, 0.604], ["O", 0.4042, 0.6587, 0.8438], ["O", 0.6022, 0.9809, 0.555], ["O", 0.8643, 0.6056, 0.6706], ["O", 0.0388, 0.1971, 0.7215], ["Zr", 0.8432, 0.4159, 0.6617], ["N", 0.2154, 0.155, 0.659], ["Zr", 0.5393, 0.2678, 0.8166], ["O", 0.6501, 0.3894, 0.4392], ["O", 0.2332, 0.93, 0.3141], ["N", 0.3723, 0.1545, 0.5688], ["N", 0.101, 0.9612, 0.7834], ["Ti", 0.3725, 0.9093, 0.2965], ["N", 0.526, 0.4516, 0.8107], ["N", 0.3877, 0.8227, 0.4786], ["N", 0.1671, 0.393, 0.333], ["Zr", 0.049, 0.1795, 0.6366], ["O", 0.6809, 0.6975, 0.6609], ["O", 0.0248, 0.0871, 0.5563], ["O", 0.4462, 0.5299, 0.6081], ["Ti", 0.267, 0.6439, 0.4465], ["Zr", 0.2567, 0.9384, 0.8276], ["H", 0.6141, 0.439, 0.2386], ["H", 0.0358, 0.1701, 0.2267], ["H", 0.8841, 0.144, 0.2153], ["H", 0.0539, 0.9159, 0.2661], ["H", 0.0968, 0.7393, 0.9094], ["H", 0.5976, 0.5195, 0.8375], ["H", 0.3827, 0.7282, 0.8345], ["H", 0.0379, 0.96, 0.8144]]}, "structure_after_r2scan": {"lattice_angstrom": [[11.424, 0.0, 0.0], [-5.712, 9.894, 0.0], [0.0, 0.0, 24.034]], "sites_fractional": [["W", 0.2008, 0.7014, 0.057], ["Se", 0.8664, 0.369, 0.987], ["Se", 0.8692, 0.3671, 0.1268], ["W", 0.3672, 0.0341, 0.0571], ["Se", 0.03, 0.6983, 0.9895], ["Se", 0.0342, 0.7016, 0.1271], ["W", 0.2029, 0.2013, 0.0551], ["Se", 0.8673, 0.8671, 0.9871], ["Se", 0.8671, 0.8694, 0.1264], ["W", 0.3673, 0.5346, 0.056], ["Se", 0.0345, 0.2018, 0.986], ["Se", 0.0372, 0.2036, 0.1227], ["W", 0.5343, 0.8684, 0.0572], ["Se", 0.2015, 0.5367, 0.9861], ["Se", 0.2009, 0.5343, 0.1259], ["W", 0.5342, 0.3687, 0.057], ["Se", 0.2008, 0.0324, 0.9868], ["Se", 0.2009, 0.0358, 0.1263], ["W", 0.7009, 0.7015, 0.0572], ["Se", 0.3693, 0.369, 0.9861], ["Se", 0.3664, 0.3678, 0.1257], ["W", 0.8669, 0.0343, 0.0558], ["Se", 0.5352, 0.7023, 0.9873], ["Se", 0.5331, 0.7006, 0.1263], ["W", 0.702, 0.2017, 0.0571], ["Se", 0.3682, 0.8682, 0.9876], ["Se", 0.367, 0.8673, 0.1267], ["W", 0.8655, 0.5328, 0.0584], ["Se", 0.5347, 0.2014, 0.9879], ["Se", 0.5349, 0.2019, 0.1265], ["W", 0.0336, 0.8683, 0.0573], ["Se", 0.7014, 0.5348, 0.9878], ["Se", 0.6993, 0.5345, 0.1274], ["W", 0.0347, 0.3701, 0.0554], ["Se", 0.7, 0.0349, 0.987], ["Se", 0.7018, 0.0349, 0.1264], ["Ti", 0.8019, 0.0086, 0.414], ["O", 0.5271, 0.6894, 0.5184], ["N", 0.0672, 0.5434, 0.6431], ["O", 0.3901, 0.1065, 0.8608], ["Ti", 0.7586, 0.8901, 0.6586], ["N", 0.4345, 0.5374, 0.721], ["Zr", 0.6317, 0.6397, 0.5813], ["O", 0.3218, 0.9839, 0.4333], ["O", 0.7905, 0.5468, 0.3518], ["Zr", 0.3527, 0.3212, 0.6008], ["O", 0.9995, 0.7518, 0.3854], ["Zr", 0.3084, 0.5535, 0.6613], ["O", 0.5527, 0.1189, 0.761], ["O", 0.9086, 0.4705, 0.462], ["O", 0.9325, 0.2732, 0.5371], ["Zr", 0.4551, 0.2748, 0.4846], ["N", 0.3163, 0.8403, 0.7764], ["O", 0.8346, 0.0848, 0.629], ["Zr", 0.589, 0.4091, 0.3627], ["O", 0.159, 0.4555, 0.4754], ["Ti", 0.8585, 0.9632, 0.2961], ["Zr", 0.5271, 0.9933, 0.4389], ["O", 0.1159, 0.8087, 0.6794], ["O", 0.1051, 0.6663, 0.5292], ["O", 0.0001, 0.6399, 0.7743], ["O", 0.8706, 0.9738, 0.4792], ["N", 0.1675, 0.6456, 0.39], ["Zr", 0.5215, 0.1016, 0.5785], ["Zr", 0.3625, 0.4984, 0.798], ["Ti", 0.6045, 0.2124, 0.2769], ["Ti", 0.9121, 0.2933, 0.4575], ["Zr", 0.1881, 0.1568, 0.7483], ["O", 0.4305, 0.0401, 0.665], ["O", 0.9846, 0.3809, 0.8285], ["O", 0.2588, 0.2584, 0.5023], ["N", 0.8282, 0.66, 0.5617], ["O", 0.4833, 0.0406, 0.2516], ["O", 0.3607, 0.7228, 0.292], ["O", 0.1814, 0.1433, 0.3989], ["O", 0.9217, 0.9183, 0.6858], ["O", 0.9522, 0.8873, 0.2653], ["O", 0.0343, 0.5105, 0.3023], ["O", 0.8666, 0.4545, 0.5756], ["Zr", 0.9194, 0.8562, 0.533], ["O", 0.6352, 0.9083, 0.7019], ["Zr", 0.8612, 0.44, 0.7967], ["O", 0.5413, 0.1474, 0.4951], ["O", 0.3835, 0.204, 0.7497], ["Zr", 0.2388, 0.9972, 0.6295], ["O", 0.8508, 0.0982, 0.3433], ["Zr", 0.539, 0.7637, 0.3436], ["O", 0.5669, 0.2182, 0.3482], ["O", 0.9074, 0.3526, 0.7283], ["O", 0.9034, 0.3383, 0.381], ["Ti", 0.2108, 0.5683, 0.3284], ["O", 0.3495, 0.7495, 0.6785], ["N", 0.0922, 0.8753, 0.5752], ["O", 0.3484, 0.9062, 0.5745], ["N", 0.1931, 0.51, 0.7434], ["Ti", 0.0944, 0.1133, 0.48], ["Zr", 0.952, 0.2914, 0.3068], ["O", 0.7144, 0.3589, 0.8516], ["O", 0.777, 0.2615, 0.2675], ["O", 0.0227, 0.2136, 0.4384], ["O", 0.1977, 0.3021, 0.8011], ["N", 0.7532, 0.1242, 0.4571], ["Zr", 0.5393, 0.5943, 0.4455], ["Ti", 0.0573, 0.3459, 0.7673], ["N", 0.373, 0.5959, 0.4004], ["Zr", 0.6113, 0.5314, 0.7233], ["N", 0.5595, 0.4427, 0.5326], ["Zr", 0.4807, 0.9348, 0.722], ["O", 0.2977, 0.6321, 0.5746], ["Zr", 0.8039, 0.054, 0.5436], ["N", 0.6842, 0.3785, 0.7359], ["O", 0.7692, 0.6776, 0.7683], ["O", 0.7664, 0.6777, 0.4585], ["O", 0.6585, 0.2413, 0.6356], ["N", 0.0871, 0.943, 0.4726], ["O", 0.6826, 0.8599, 0.2833], ["O", 0.5045, 0.362, 0.6609], ["O", 0.4821, 0.9355, 0.3564], ["N", 0.1742, 0.3651, 0.6128], ["O", 0.8815, 0.9038, 0.3703], ["Ti", 0.4371, 0.786, 0.5467], ["Zr", 0.2154, 0.8665, 0.5087], ["Zr", 0.1723, 0.6805, 0.7264], ["O", 0.5743, 0.3668, 0.2695], ["Zr", 0.0879, 0.4705, 0.5649], ["Zr", 0.7692, 0.4961, 0.5101], ["Zr", 0.2282, 0.3546, 0.4088], ["N", 0.4303, 0.3898, 0.4161], ["O", 0.1694, 0.7944, 0.8873], ["N", 0.6232, 0.6352, 0.3639], ["Ti", 0.5394, 0.236, 0.6975], ["N", 0.7551, 0.8567, 0.5783], ["Zr", 0.9405, 0.7754, 0.7316], ["N", 0.6246, 0.8704, 0.4155], ["Zr", 0.1589, 0.9583, 0.3893], ["Ti", 0.8139, 0.7174, 0.3844], ["N", 0.9559, 0.1383, 0.2477], ["Zr", 0.9596, 0.5452, 0.3797], ["Zr", 0.0029, 0.677, 0.6057], ["O", 0.3918, 0.6533, 0.8447], ["O", 0.5956, 0.9726, 0.5527], ["O", 0.8576, 0.5989, 0.6726], ["O", 0.0327, 0.1928, 0.7222], ["Zr", 0.837, 0.4106, 0.6628], ["N", 0.2094, 0.1505, 0.6592], ["Zr", 0.5327, 0.2598, 0.8169], ["O", 0.6463, 0.3846, 0.4395], ["O", 0.2346, 0.9209, 0.3156], ["N", 0.3718, 0.1539, 0.5703], ["N", 0.0958, 0.9562, 0.7859], ["Ti", 0.3738, 0.9015, 0.2971], ["N", 0.5185, 0.4452, 0.8116], ["N", 0.3774, 0.8107, 0.4793], ["N", 0.1644, 0.3845, 0.3332], ["Zr", 0.0415, 0.1737, 0.6374], ["O", 0.6734, 0.6924, 0.663], ["O", 0.0186, 0.0796, 0.5572], ["O", 0.4395, 0.525, 0.6103], ["Ti", 0.2624, 0.6295, 0.4472], ["Zr", 0.2529, 0.9323, 0.8292], ["H", 0.6126, 0.4338, 0.2404], ["H", 0.0428, 0.1495, 0.2313], ["H", 0.8944, 0.1247, 0.2146], ["H", 0.0347, 0.8838, 0.2647], ["H", 0.1551, 0.704, 0.8824], ["H", 0.5897, 0.5105, 0.8392], ["H", 0.3799, 0.729, 0.8353], ["H", 0.0314, 0.9555, 0.8162]]}, "definitions": "The barrier for holes is the channel's valence edge less the insulator's, and that for electrons is the insulator's conduction edge less the channel's. By our own rule, the glass's valence edge passes over one filled level for every 20 anions, which in oxides usually puts it 0.2 to 0.7 eV under the highest, and with nitrogen can put it further. Its conduction edge passes over up to as many empty levels that are spread over fewer than ten atoms.", "run_times": ["r²SCAN and HSE06 on the channel in our DFT code, 2 runs (3 to 12 atoms): 24 to 45 s each on 16 vCPUs (AMD EPYC, Intel Xeon).", "melt, quench and vibrations of the glass with PET-MAD, 6 runs (104 atoms): 1,508 to 2,267 s each on 4 vCPUs (AMD EPYC).", "r²SCAN relaxation of the glass in our DFT code, 6 runs (104 atoms): 190 to 417 s each on 16 vCPUs (AMD EPYC).", "levels of the glass in our DFT code, once with HSE06 and twice with dielectric-dependent PBE0, 6 runs (104 atoms): 248 to 750 s each on 16 vCPUs (AMD EPYC).", "melt and quench of the film with PET-MAD, 16 runs (132 atoms): 937 to 2,242 s each on 4 vCPUs (AMD EPYC, Intel Xeon).", "relaxation of the sheet on the film with PET-MAD and D3, 16 runs (168 atoms): 488 to 747 s each on 4 vCPUs (AMD EPYC).", "r²SCAN+rVV10 relaxation of the stack in our DFT code, 16 runs (168 atoms): 100 to 163 s each on 16 vCPUs (AMD EPYC)."]}